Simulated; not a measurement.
{"formula": "TbTeI", "space_group": "Pmmn", "property": "relaxed structure and formation energy", "method": {"name": "r²SCAN+rVV10", "program": "our DFT code", "known_error": "On layered crystals in our tests, it missed measured formation enthalpies by 0.08 eV per atom and volumes by 1.9% on average. Its competing phases and elements may have used any of our builds. Put on one zero, their energies agreed within 0.13 meV per atom in nine of ten, but about one magnetic run in fifty ended in another state."}, "notes": ["A learned potential took the relaxation's first steps, and DFT finished it. No distortion of lower symmetry was looked for, except any that an order of spins or orbitals brings, so the crystal may be unstable against one.", "The values with spin–orbit coupling rest on a further run, with no atom moved. All the others leave it out. In our tests on six compounds, our DFT code and VASP differed by 0.01 eV per atom on average in the coupling's effect on the formation energy.", "The hull is built from a list of measured and predicted phases of these elements, in the same method. Most of those were relaxed by a learned potential and then loosely by DFT, which in a few left the potential's cell as it was.", "Our list of phases has no other structure of this formula, so none was compared.", "Tb is calculated as trivalent, with its 4f electrons held in the core, so their moment and levels are left out. Its PAW file is pslibrary's, regenerated with an added f projector that was set by agreement with VASP.", "Holding 4f in the core leaves false steps in formation energy from one lanthanide to the next. The energy above the hull mostly cancels these steps. A frozen 4f shell overstates the lanthanides' contraction. In our r²SCAN tests against measured cells, insulators' volumes were typically 2% too large with Pr or Nd and 1 to 2% too small with Dy to Tm, against 0.5% too large with Y, La or Lu.", "The gap in r²SCAN+rVV10 is typically 20 to 30% too narrow, by our tests.", "With spin–orbit coupling a gap in r²SCAN+rVV10 is usually too narrow, so it needn't be nearer the real one than the gap without.", "Its values with spin–orbit coupling are our DFT code's without it, plus the changes that VASP finds in r²SCAN, since our DFT code can't add it with our PAW files that hold 4f electrons in the core."], "structure": {"origin_choice": 2, "cell": {"a": 4.333, "b": 6.106, "c": 8.653}, "sites": [["Tb", "2a", 0.25, 0.25, 0.135], ["Te", "2b", 0.25, 0.75, 0.1185], ["I", "2b", 0.25, 0.75, 0.6187]], "relaxed_in": "r²SCAN+rVV10", "before_relaxation": {"source": "a calculated one, made by putting other elements into a structure from the Materials Project or the Crystallography Open Database and relaxing it with the learned potential PET-OMat", "space_group": "Pmmn", "origin_choice": 2, "cell": {"a": 4.378, "b": 6.144, "c": 9.894}, "sites": [["Tb", "2a", 0.25, 0.25, 0.121], ["Te", "2b", 0.25, 0.75, 0.1015], ["I", "2b", 0.25, 0.75, 0.6625]]}}, "values": {"formation_energy_eV_per_atom": -1.652, "energy_above_hull_meV_per_atom": 4, "band_gap_eV": 1.64, "gap_is_direct": false, "least_direct_gap_eV": 1.65, "density_g_per_cm3": 6.0, "volume_Å3_per_atom": 38.16, "magnetic_order_without_4f_moments": "none", "formation_energy_with_spin_orbit_eV_per_atom": -1.632, "band_gap_with_spin_orbit_eV": 1.38, "least_direct_gap_with_spin_orbit_eV": 1.4, "dimensions_of_bonding": 2, "is_polar": false, "nearest_neighbours_Å": {"Tb–I": 3.04, "Tb–Te": 3.06}, "neighbours": {"Tb": "2 I at 3.04 Å and 4 Te (2 at 3.06 and 2 at 3.08 Å) [TbI₂Te₄ octahedron]", "Te": "4 Tb (2 at 3.06 and 2 at 3.08 Å)", "I": "2 Tb at 3.04 Å (91° apart)"}, "lowest_mixture_of_other_formulas": [{"formula": "Tb2Te3", "space_group": "Fddd", "share_of_atoms": 0.556, "formation_energy_eV_per_atom": -1.684, "structure_is_from": "the Materials Project"}, {"formula": "TbI3", "space_group": "R-3", "share_of_atoms": 0.444, "formation_energy_eV_per_atom": -1.622, "structure_is_by_analogy": true}], "energy_above_that_mixture_meV_per_atom": 4}, "notes_on_the_results": {"notes": ["Through its 4 Te and 2 I, Tb shares edges with 6 Tb, and corners with 2 Tb (Tb–Te–Tb 175°).", "The strongest bonds, judged by their lengths, form layers, and the shortest contact between those is I–I at 4.27 Å.", "The formation energy is relative to hcp Tb (taken without spin, though weak 5d moments would lower that metal by about 20 meV per atom in r²SCAN with 4f frozen), trigonal Te and solid I₂.", "No moments survive from a start with parallel spins.", "The band gap is indirect, from Γ to the zone-boundary point k = (0.5, 0, 0). The least direct gap lies at Γ. Here k is in the reciprocal axes of the conventional cell.", "In VASP's r²SCAN, the gap with spin–orbit coupling is 1.42 eV, against 1.68 eV without it. Its band edges weren't searched for again with spin–orbit coupling, so its gap with that may be too wide."]}, "run_times": {"relaxation_and_ground_state": ["The learned potential PET-OMat, first guess at the structure, which DFT may not use (6 atoms): 6 s on 4 vCPUs (AMD EPYC).", "Our DFT code, r²SCAN+rVV10 single point (6 atoms, 36 k-points, spin-polarised): 6 s on 4 vCPUs (AMD EPYC 9R45).", "Our DFT code, r²SCAN+rVV10 relaxation, 3 runs (6 atoms): from 17 s (54 k-points, 4 steps) to 22 s (36 k-points, 9 steps) on 4 vCPUs, summing to 56 s.", "Our DFT code, r²SCAN+rVV10 single point with band energies, 2 runs (6 atoms, 54 k-points): 16 s (bands at 8 k-points) and 27 s (bands at 84 k-points) on 4 vCPUs (Intel Xeon)."]}}